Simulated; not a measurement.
{"formula": "Ca2FeNi3P4", "space_group": "P-4m2", "property": "orbital make-up of the electronic states", "method": {"name": "r²SCAN, with Löwdin's projections of the states", "program": "our DFT code", "known_error": "In our tests on 61 crystals, our DFT code and VASP agreed within 0.05 eV on a centre and 1 point on a share nine times in ten, but another choice of orbitals often changes a share by 10 to 60% of itself, and typically moves a centre by 0.1 eV, or by 0.3 for an early metal's d and 0.7 for a metal's p."}, "notes": ["Our DFT code projects the states on free atoms' orbitals, made orthogonal by Löwdin's method, and our own script averages over energy, so counts and shares are approximate.", "A shell's centre is the mean energy of the middle 80% of its filled states, over all its element's atoms, and its marks are the means around their 10% and 90% points. Its count includes its share of the bonds, so a formally empty shell has one too.", "Energies are from the Fermi level, and states are counted down to −12 eV, or −17 for P 3p. A shell may have gaps between its marks, so its centre is a mean and needn't be a level. Weight in a distant band can pull a mark far out, and the centre too.", "Densities of states are of both spins, and are converged to about 5%, except beside narrow peaks and in dips. Those at the Fermi level are averaged over about 0.1 eV, so beside a steep edge they take in its tail.", "The rest of the states lies in shells that aren't named, such as most elements' outer s, or in no orbital, as between the atoms. Most metals' empty p shells aren't projected on, so their neighbours' counts and shares take in part of that weight.", "The empty d shell of Ca is projected on for the shares, and not for the counts.", "The d shell of Ca is wide enough to take in part of the neighbours' states, so its weight at the Fermi level can be too high.", "The remaining notes are on the crystal's structure and ground state.", "r²SCAN puts the magnetic metals Cr, Fe and Co too low in energy beside many of their compounds, so one that has been made can seem unstable, most of all where that element is among its competing phases.", "r²SCAN can give a metal moments that are too large, or that the real one lacks, and can choose the wrong order."], "structure": {"cell": {"a": 3.95, "c": 9.335}, "sites": [["Ca", "2g", 0, 0.5, 0.2571], ["Fe", "1a", 0, 0, 0], ["Ni", "1b", 0.5, 0.5, 0], ["Ni", "2g", 0, 0.5, 0.6157], ["P", "1c", 0.5, 0.5, 0.5], ["P", "1d", 0, 0, 0.5], ["P", "2g", 0, 0.5, 0.8665]], "relaxed_in": "r²SCAN", "starting_structure": "a calculated one from the Alexandria database"}, "values": {"filled_shells": {"Fe 3d": {"electrons_per_atom": 6.8, "centre_eV": -2.81, "lower_mark_eV": -4.9, "upper_mark_eV": -0.6}, "Ni 3d": {"electrons_per_atom": 8.9, "centre_eV": -2.42, "lower_mark_eV": -4.5, "upper_mark_eV": -1.0}, "P 3p": {"electrons_per_atom": 4.0, "centre_eV": -4.31, "lower_mark_eV": -6.8, "upper_mark_eV": -1.1}}, "states_at_the_fermi_level_per_eV_per_atom": 0.43, "mean_states_per_eV_per_atom_in_ranges_from_the_fermi_level": {"−1.5 to 0 eV": 0.71, "−0.3 to 0 eV": 0.54, "0 to 0.3 eV": 0.3, "0 to 1.5 eV": 0.41}, "shares_at_the_fermi_level_percent": {"Ni 3d": 36, "P 3p": 24, "Fe 3d": 22, "Ca 3d": 9, "the rest": 10}, "states_at_the_fermi_level_per_eV_per_atom_of_its_element": {"Ca 3d": 0.18, "Fe 3d": 0.93, "Ni 3d": 0.51, "P 3p": 0.26}}, "ground_state": {"method": "r²SCAN", "program": "our DFT code", "energy_above_hull_meV_per_atom": 39, "magnetic_order": "antiferromagnetic"}, "notes_on_the_results": {"notes": ["Within 1.5 eV of the Fermi level the density of states, per eV and atom and averaged over about 0.1 eV, is highest (1.11) at −1.25 eV. Within 1.5 eV of the Fermi level it is lowest (0.24) at +0.25 eV."]}, "run_times": {"this_property": ["Our DFT code, r²SCAN single point with density of states, 2 runs (20 atoms, 7×7×7 k-mesh, 12×12×12 k-mesh for the density of states, spin-polarised): 3.8 to 4.4 min each on 16 vCPUs (AMD EPYC).", "Of these, the runs added for the analysis of the shells (methods run: r²SCAN) used 70 vCPU-minutes.", "Of these, the runs added for the analysis of the Fermi level (methods run: r²SCAN) used 61 vCPU-minutes.", "A calculation may also rest on runs that weren't added for it."]}}